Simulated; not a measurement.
{"formula": "Y(HCO2)3", "space_group": "R3m", "property": "second-order optical susceptibility", "method": {"name": "r²SCAN perturbation theory to third order, for the electrons at low frequency with the ions held", "program": "The DFT code, with our own scripts for the figures over directions", "known_error": "In our tests on 17 crystals with gaps over 1.5 eV in r²SCAN, a main entry was typically 15% from the one measured with infrared light and at worst 3 times it, in NaNO₂, and small entries were far rougher."}, "notes": ["The response has local fields but no excitons, and keeps r²SCAN's own gap, which is about 4.6 eV on its k-mesh, though a mesh can miss the band edges.", "d is half of χ⁽²⁾, in Voigt's notation with x along a and z along c. Symmetry, and Kleinman's at low frequency, gives the entries that aren't listed, and all change sign in the inverted crystal.", "A powder's d is Kurtz and Perry's root mean square over orientations, which ignores phase matching. The largest d is a size, without its sign.", "Miller's ratio is the powder's d over the cube of the mean linear susceptibility.", "The remaining notes are on the crystal's structure and ground state.", "The gap in r²SCAN is typically 20 to 30% too narrow, by our tests."], "structure": {"cell": {"a": 10.361, "c": 3.963}, "sites": [["Y", "3a", 0, 0, 0], ["H", "9b", 0.1612, 0.8388, 0.4754], ["C", "9b", 0.1796, 0.8204, 0.2119], ["O", "9b", 0.1315, 0.8685, 0.9831], ["O", "9b", 0.2492, 0.7508, 0.1608]], "relaxed_in": "r²SCAN", "starting_structure": "a calculated one from the Materials Project"}, "values": {"powder_d_pm_per_V": 1.49, "largest_d_with_pump_and_harmonic_polarised_alike_pm_per_V": 2.12, "light_polarised_for_that_d": "at θ = 85° from z and φ = 30° from x", "d_pm_per_V": {"d22": 2.1, "d33": -0.59, "d31": -0.17}, "refractive_indices_for_light_polarised": {"across c": 1.724, "along c": 1.712}, "miller_ratio_pm_per_V": 0.198}, "ground_state": {"method": "r²SCAN", "program": "dft", "energy_above_hull_meV_per_atom": 129, "magnetic_order": "none"}, "run_times": {"this_property": ["r²SCAN DFPT Raman tensors and χ⁽²⁾ with their ground state (13 atoms, 4×4×4 k-mesh, 6×6×6 k-mesh for the density and further k-points of its own for the field's response): 32 s on 16 vCPUs (Intel Xeon)."]}}